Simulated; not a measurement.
{"formula": "Sr2ZrTiO6", "space_group": "Fm-3m", "property": "lattice thermal conductivity", "of": {"temperature_K": 300}, "method": {"name": "harmonic phonons by finite displacements in r²SCAN", "program": "Our DFT code for the forces and phonopy 4.13 for the interpolation, with our own scripts for the force constants and sums", "known_error": "In our tests of r²SCAN, 11 of 136 crystals with a measured structure had an imaginary mode, and in 7 crystals whose lowest mode was at 20i to 73i cm⁻¹, VASP's lay within 9 cm⁻¹ of it."}, "notes": ["The remaining notes are on the crystal's structure and ground state.", "The gap in r²SCAN is typically 20 to 30% too narrow, by our tests."], "caution": "Some of these results are doubtful; see the notes after them.", "values": {"conductivity_W_per_m_K": null}, "structure": {"cell": {"a": 8.049}, "sites": [["Sr", "8c", 0.25, 0.25, 0.25], ["Zr", "4a", 0, 0, 0], ["Ti", "4b", 0.5, 0.5, 0.5], ["O", "24e", 0.2574, 0, 0]], "relaxed_in": "r²SCAN", "starting_structure": "a calculated one from the Materials Project"}, "ground_state": {"method": "r²SCAN", "program": "our DFT code", "energy_above_hull_meV_per_atom": 27, "magnetic_order": "none"}, "notes_on_the_results": {"notes": ["No conductivity was calculated, since the Boltzmann equation needs every phonon to be real.", "There are imaginary modes at 3 of the 6 wavevectors that were calculated. The lowest calculated mode is 138i cm⁻¹ at Γ. It has 100% of its kinetic energy on O. O moves furthest. So the crystal would distort at 0 K, unless zero-point motion prevents it. Heat can make such a structure stable, which harmonic phonons can't show.", "The remaining notes are on the crystal's structure and ground state.", "Another structure of this formula, one from the Materials Project in space group I4/m, lies 13 meV per atom below the crystal."]}, "run_times": {"this_property": ["Our DFT code, r²SCAN single point, 5 runs (10 atoms, 128 k-points): 5 to 24 s each on 4 vCPUs, summing to 74 s.", "Our DFT code, r²SCAN single point, 20 runs: from 6 s (20 atoms, 64 k-points) to 38 s (40 atoms, 32 k-points) on 16 vCPUs, summing to 5.0 min.", "Our DFT code, r²SCAN DFPT permittivity and Born charges with their ground state (10 atoms, 5×5×5 k-mesh, further k-points of its own for the field's response): 12 s on 4 vCPUs (AMD EPYC).", "phonopy, phonon spectrum and thermal properties from given force constants (10 atoms): 3 s on 4 vCPUs (AMD EPYC).", "phonopy, phonon density of states from given force constants (10 atoms): 2 s on 4 vCPUs (AMD EPYC).", "Together these used 85 vCPU-minutes."]}}